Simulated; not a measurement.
{"formula": "Y2CoC4", "space_group": "Ibam", "property": "plasma frequency and Fermi velocity", "method": {"name": "r²SCAN", "program": "The DFT code and BoltzTraP2 26.3.1", "known_error": "In our tests on 28 metals, its plasma frequencies missed the measured ones by 13% in the median and were mostly too high, most of all in the magnets Fe and FeSn, at 1.7 and 2.6 times the measured."}, "notes": ["BoltzTraP2 interpolated the bands from 497 irreducible k-points. The sums over the Fermi surface are at 300 K, without spin–orbit coupling. The plasma frequency is Drude's, unscreened. All electrons are taken to have one mean free path λ, which isn't calculated. Correlations that make electrons heavier are left out.", "These are the figures of the magnetic order that is given, and can change much with that order.", "The remaining notes are on the crystal's structure and ground state.", "r²SCAN puts the magnetic metals Cr, Fe and Co too low in energy beside many of their compounds, so one that has been made can seem unstable, most of all where that element is among its competing phases.", "r²SCAN can give a metal moments that are too large, or that the real one lacks, and can choose the wrong order."], "structure": {"cell": {"a": 7.432, "b": 9.656, "c": 5.033}, "sites": [["Y", "8j", 0.1606, 0.3556, 0], ["Co", "4a", 0, 0, 0.25], ["C", "8j", 0.161, 0.6269, 0], ["C", "8j", 0.1678, 0.0795, 0]], "relaxed_in": "r²SCAN", "starting_structure": "a calculated one, made by putting other elements into a structure from the Materials Project or the Crystallography Open Database and relaxing it with the learned potential PET-OMat"}, "values": {"plasma_frequency_eV": 2.16, "rms_fermi_velocity_1e5_m_per_s": 3.35, "resistivity_times_mean_free_path_1e-16_ohm_m2": 38.3, "lowest_plasma_frequency_eV": 1.93, "highest_plasma_frequency_eV": 2.43, "resistivity_times_mean_free_path_along_best_axis_1e-16_ohm_m2": 30.3, "resistivity_times_mean_free_path_along_worst_axis_1e-16_ohm_m2": 46.2, "spin_polarisation_of_current_percent": 47}, "ground_state": {"method": "r²SCAN", "program": "dft", "energy_above_hull_meV_per_atom": 30, "magnetic_order": "ferromagnetic"}, "notes_on_the_results": {"notes": ["The plasma frequency is 2.43 eV along a, 2.11 along b and 1.93 along c, with a root mean square of 2.16.", "The resistivity times λ is 30.3 × 10⁻¹⁶ Ω m² along a, 42.1 along c and 46.2 along b, with a harmonic mean of 38.3.", "The mean plasma frequency is 1.86 eV for the majority spin and 1.11 eV for the minority spin, which add in squares. In these sums the two spins have 0.11 and 0.09 states per eV and atom, with root-mean-square velocities of 3.91 and 2.54 × 10⁵ m/s. With one relaxation time, the current's spin polarisation is 47%, in favour of the majority spin."]}, "run_times": {"this_property": ["r²SCAN single point with band energies, 5 runs (14 atoms, 640 k-points, spin-polarised): from 24 s (bands at 320 k-points) to 44 s (bands at 497 k-points) on 16 vCPUs (AMD EPYC), summing to 2.7 min.", "BoltzTraP2, band interpolation and Boltzmann transport, 3 runs (14 atoms, 9 bands): from 6 s (100 irreducible k-points) to 8 s (497 irreducible k-points) on 4 vCPUs (AMD EPYC), summing to 21 s.", "Together these used 45 vCPU-minutes."]}}